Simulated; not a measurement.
{"formula": "MnZrTaO6", "space_group": "P4_2nm", "property": "magnetic ordering temperature, exchange couplings and magnons", "method": {"name": "r²SCAN+U (U = 1.7 eV on Mn) fit to collinear orders' energies, with a classical Monte Carlo", "program": "The DFT code and UppASD 6.0.2", "known_error": "On oxides and fluorides with a U it was mostly too low, and came within a quarter of the measured ordering temperature for 7 of 9 in our first test but only 1 of 11 in a second, where it gave 0.1 to 2 times the measured one, and it was far too high for a ferromagnetic iodide."}, "notes": ["These values belong to the calculated collinear order, which may well not be the real one, and another order would have others.", "The couplings are from the energies of collinear orders, with the relaxed crystal held. 14 runs were made, in cells of up to 36 atoms. The k-meshes have 24 to 75 points.", "The model leaves out anisotropy, which can hold a collinear order against a small gain.", "The Curie–Weiss temperature is much rougher than an ordering temperature, and can have the wrong sign where couplings compete.", "A coupling's neighbours are the number of such pairs that an atom of its first site has, on average.", "With the same couplings, quantum spins S would have mean-field and Curie–Weiss temperatures (S + 1)/S times as large as these classical ones.", "With a U the couplings and magnons may still be too strong. Classical spins order too low, which can hide that in the temperature.", "The values leave out spin–orbit coupling.", "The remaining notes are on the crystal's structure and ground state.", "In our tests on oxides, the gap in r²SCAN with a U missed measured ones by 0.5 eV on average, and was about as often too wide as too narrow.", "r²SCAN+U can choose the wrong magnetic order, or give one to a crystal that really has none."], "caution": "Some of these results are doubtful; see the notes after them.", "structure": {"cell": {"a": 4.794, "c": 9.219}, "sites": [["Mn", "2a", 0, 0, 0], ["Zr", "2a", 0, 0, 0.3329], ["Ta", "2a", 0, 0, 0.6657], ["O", "4c", 0.1867, 0.1867, 0.8375], ["O", "4c", 0.19, 0.19, 0.5112], ["O", "4c", 0.1999, 0.1999, 0.1616]], "relaxed_in": "r²SCAN+U (U = 1.7 eV on Mn)", "starting_structure": "a calculated one from the Alexandria database"}, "values": {"neel_temperature_K": null, "mean_field_temperature_K": null, "curie_weiss_temperature_K": -26, "model_keeps_the_order": false, "magnon_bandwidth_meV": null, "mean_spins_with_what_they_induce_μB": {"Mn": 4.0}, "chief_couplings": [{"pair": "Mn–Mn", "distance_Å": 4.79, "neighbours": 4, "spins": "half opposed", "J_meV": -0.12}, {"pair": "Mn–Mn", "distance_Å": 5.72, "neighbours": 4, "spins": "half opposed", "J_meV": 0.54}, {"pair": "Mn–Mn", "distance_Å": 5.72, "neighbours": 4, "spins": "half opposed", "J_meV": 0.12}, {"pair": "Mn–Mn", "distance_Å": 6.78, "neighbours": 2, "spins": "opposed", "J_meV": -4.33}, {"pair": "Mn–Mn", "distance_Å": 9.22, "neighbours": 2, "spins": "parallel", "J_meV": -0.06}]}, "ground_state": {"method": "r²SCAN+U", "program": "dft", "energy_above_hull_meV_per_atom": 46, "magnetic_order": "antiferromagnetic"}, "notes_on_the_results": {"notes": ["They are fitted to E = −Σ J e·e over pairs of unit vectors, so a positive J favours parallel spins. There are 5 couplings, out to 9.2 Å, which take in those of longer bonds. The fit has no separate term for 3 bonds within that reach, the shortest at 6.78 Å, so their couplings are either missing or taken in by others. The fit misses the energies by 0.01 meV per spin, where those energies span 10 meV per spin.", "All of one atom's couplings add up to: Mn +8.53 meV. In such a sum each counts as positive where it favours this order. In the model, parallel spins lie 7.6 meV per spin above this order, with the structure held.", "Cooled in UppASD, the model ends in a spiral or canted state, 0.14 meV per spin below this order. That gain is 3.2% of the cooled state's energy. In that state the Mn–Mn pairs at 5.72 Å that are opposed in this order have a mean cosine of 0.00, and the Mn–Mn pairs at 5.72 Å that are parallel in this order have a mean cosine of 0.00.", "In a classical Monte Carlo (UppASD) the cooled state orders at 4.6 K, against 34 K in mean field. Since that state isn't the collinear order that was calculated, neither of its temperatures is given as a value. Many other orders have almost the same energy, and the order in which the simulated sample began may only be frozen in, so the Monte Carlo's figure is an upper bound."]}, "run_times": {"this_property": ["r²SCAN+U single point, 5 runs (36 atoms, spin-polarised): from 18 s (24 k-points) to 22 s (36 k-points) on 16 vCPUs (AMD EPYC), summing to 1.7 min.", "r²SCAN+U single point, 9 runs (spin-polarised): from 25 s (18 atoms, 75 k-points) to 61 s (36 atoms, 32 k-points) on 4 vCPUs (AMD EPYC), summing to 7.7 min.", "UppASD, classical Heisenberg Monte Carlo temperature scan with the model's ground state (4 spins and 32 couplings per cell, supercells of some thousands of spins): 41 s on 16 vCPUs (Intel Xeon).", "Together these used 68 vCPU-minutes."]}}